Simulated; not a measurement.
{"material": "amorphous SiO₂/largely crystalline HfO₂ with an oxide layer of Ti, at 3.6×10¹⁴ cations/cm²", "family": "thinner and thicker dipole layers between amorphous silica and largely crystalline hafnia", "design": {"dopant": "Ti", "codopant": null, "share": 50, "cations": 4}, "added_cations_1e14_per_cm2": {"Ti": 3.63}, "method": "Learned potentials made this structure. NEP89 quenched the two films, and PET-MAD relaxed them, and then, with every mass set to 25 u, melted the middle of the stack at 5000 K, held it at 3200 K for 4.5 ps, cooled it to 1400 K in 9 ps and then to 100 K, and relaxed it. r²SCAN at 500 eV (PAW, Γ point, dipole correction) then relaxed it for up to 12 steps, towards 0.12 eV/Å. Atoms tagged 0 stayed where the potentials put them, and those tagged 2 moved as one body. The undoped stacks' and crystalline oxides' values were calculated beforehand in the DFT code, with the same PAW files. A threshold shift is the vacuum step of a blank, which is the same stack with a layer of HfO₂, less this stack's. The blank's layer has as many cations as this one. What HSE06 adds to the blank is taken from a blank with eight. No cell was tested for whether bonds still join the silica to the hafnia.", "check_against_measurements": "At this dose the method failed its check. With La, Al and Y, mean shifts from the blank were 0.165 V off, where predicting no shift gives 0.166, though the three came out in the measured order. From the stack with no layer, which wasn't the check's zero, they were 0.05 V off. The measured values were interpolated or scaled from other doses, and the other elements and quantities are unchecked at this one. Measured with Ti alone, in other stacks: about +0.25 V for 1 nm of its oxide (Maeng et al., Applied Physics Letters 96, 082905, 2010).", "limits": "There is no silicon channel, gate metal or fixed charge, and the layer was put at the interface by hand. The potentials have no explicit long-range electrostatics. PET-MAD's energies favour large dipoles more than r²SCAN's do, so it probably exaggerates differences between layers. The slab's free faces can set its gap. The melt's height is fixed by an assumed volume for each oxide, which the added thickness mostly repeats.", "note": "This is one small glass. Its step scatters from glass to glass by 0.6 to 1.2 V, depending on the layer, so only the mean of many is a prediction. A state's shares are as the DFT code divides it among the atoms, and another division would give other shares.", "zero_of_the_shifts": "The blank only adds HfO₂ to HfO₂, which should shift nothing, yet its vacuum step lies 0.21 ± 0.05 V from that of the stack with no layer, for an unknown cause. So the zero of these shifts is unsure by about that much, and those from the blank were mostly more negative than the measured ones. This layer's mean shift is negative from the blank and positive from the stack with no layer, so the calculation doesn't show which way it moves a threshold.", "threshold_shift_of_all_cells_V": {"mean": -0.083, "standard_error": 0.065, "cells": 126, "mean_from_the_stack_with_no_layer": 0.122}, "r2SCAN": {"vacuum_step_hafnia_less_silica_eV": 0.053, "slab_gap_eV": 1.936, "highest_filled_state_shares": {"O": 0.96, "Si": 0.0, "Hf": 0.04, "Ti": 0.0}, "lowest_empty_state_shares": {"O": 0.24, "Si": 0.01, "Hf": 0.01, "Ti": 0.74}, "threshold_shift_V": -1.691, "largest_force_left_eV_per_angstrom": 0.109, "dopants": {"Ti": {"effective_coordination_number": 4.02, "oxygen_bond_angstrom": 1.841, "share_of_its_oxygens_on_Si": 0.54, "share_of_its_oxygens_on_Hf": 0.31}}, "Si_O_Si_bridges": 41, "oxygens_on_one_Si": 14, "O_O_bonds": 0}, "HSE06_on_that_structure": {"vacuum_step_hafnia_less_silica_eV": -0.006, "slab_gap_eV": 3.113}, "structure_from_the_learned_potentials": {"cell_angstrom": [10.5, 10.5, 28.0], "elements": "O O Si O Si O Si O O O O Si O Si O O Si O O O O O O Si O O O O Si O O O Si Si Si O O Si O O Si O Si O O Si Si O O Si O Si Si O Si Si O O O O O O O O O O O Si O O Si Si O O Hf Hf O O O Hf Hf O O O O Hf Hf O Hf O Hf Hf O O O O O O O Hf Hf O O O O O O O O O Hf Hf O O O Hf Hf O O Hf O Hf O O O O Hf O Hf Hf O Hf Hf O O O O O Hf O Hf O O O Ti O O O O Ti Ti O O O O Ti", "tags": "000011001110110101010000001100001000010110110011101011110100011001001010111221221112122122212111212211112111122112121222212221112221122212121221111111111111", "positions_angstrom": [[2.664, 7.051, 7.566], [5.564, 3.476, 8.037], [6.219, 0.589, 7.067], [2.446, 10.055, 8.977], [5.241, 2.051, 11.431], [8.803, 1.395, 10.454], [6.163, 3.412, 6.536], [1.375, 8.033, 5.533], [6.684, 8.194, 14.852], [6.751, 7.124, 10.175], [10.25, 8.451, 11.989], [8.824, 4.387, 7.354], [8.458, 4.526, 12.219], [3.524, 7.111, 13.289], [7.292, 1.156, 8.179], [0.246, 5.866, 11.704], [5.41, 6.345, 6.043], [4.148, 6.9, 9.969], [6.736, 7.254, 5.734], [0.178, 10.226, 10.077], [0.376, 8.959, 7.784], [8.032, 5.595, 8.034], [9.531, 3.603, 8.595], [0.558, 3.048, 8.617], [3.46, 4.846, 8.615], [6.916, 9.828, 6.332], [2.244, 8.036, 12.865], [6.162, 1.101, 10.507], [0.179, 8.973, 6.186], [4.008, 6.889, 5.349], [3.392, 2.081, 8.637], [5.607, 4.732, 5.719], [9.818, 5.194, 12.88], [7.649, 8.38, 6.524], [3.836, 6.4, 8.492], [9.908, 4.815, 6.214], [5.872, 1.86, 6.07], [7.309, 9.293, 15.848], [5.21, 6.528, 7.642], [1.24, 7.833, 9.996], [7.062, 4.091, 11.545], [7.77, 8.082, 8.135], [5.419, 6.686, 10.97], [9.296, 6.933, 9.92], [9.162, 8.438, 5.887], [3.307, 0.58, 8.015], [7.934, 6.846, 9.095], [6.38, 9.622, 17.077], [8.698, 8.655, 16.459], [0.934, 4.253, 6.108], [9.981, 0.75, 12.959], [4.21, 3.451, 8.901], [7.429, 1.753, 9.704], [4.787, 7.386, 12.27], [1.087, 9.239, 9.18], [5.483, 7.154, 15.175], [0.987, 2.714, 5.487], [4.472, 3.163, 10.511], [1.383, 4.032, 7.638], [1.86, 5.415, 5.475], [4.829, 0.07, 7.763], [0.826, 2.649, 10.181], [7.28, 3.369, 10.102], [2.594, 0.757, 6.56], [7.766, 3.491, 6.555], [9.389, 6.356, 13.924], [0.278, 0.039, 5.679], [2.464, 6.873, 5.946], [5.915, 5.227, 11.461], [0.528, 1.597, 7.868], [0.015, 7.254, 10.912], [1.073, 1.298, 6.338], [1.182, 6.093, 15.756], [7.733, 7.516, 18.654], [8.259, 5.702, 18.661], [2.525, 8.751, 22.23], [1.054, 8.754, 20.837], [3.358, 9.199, 17.247], [9.025, 8.762, 20.63], [2.527, 1.749, 22.23], [4.5, 5.314, 17.992], [4.943, 0.033, 19.077], [5.019, 6.928, 19.099], [1.379, 0.002, 22.651], [0.288, 4.136, 13.633], [2.526, 5.247, 22.228], [10.442, 3.5, 21.115], [0.039, 9.102, 14.538], [7.779, 5.252, 22.214], [3.824, 7.0, 22.6], [5.189, 7.001, 21.125], [1.759, 9.998, 16.519], [3.823, 0.0, 22.605], [1.969, 1.101, 17.792], [1.739, 0.486, 12.082], [4.963, 1.605, 16.909], [9.026, 1.751, 20.632], [7.8, 0.059, 14.946], [1.058, 5.25, 20.832], [5.187, 0.001, 21.127], [0.78, 5.187, 17.747], [6.751, 4.679, 17.853], [0.564, 8.498, 17.087], [1.006, 3.557, 16.532], [3.771, 8.755, 20.644], [3.059, 2.853, 14.03], [10.287, 6.831, 19.013], [4.79, 3.384, 18.819], [3.994, 4.457, 16.063], [6.301, 8.752, 20.831], [5.19, 3.5, 21.124], [4.987, 4.066, 14.41], [10.394, 3.68, 18.889], [6.303, 1.749, 20.838], [0.022, 0.89, 16.028], [10.444, 7.002, 21.113], [3.838, 1.563, 18.473], [9.076, 7.004, 22.583], [6.633, 10.499, 22.649], [7.778, 8.753, 22.216], [9.029, 5.253, 20.63], [6.557, 2.768, 17.121], [1.379, 3.501, 22.651], [9.074, 0.004, 22.593], [3.775, 1.748, 20.644], [10.117, 0.039, 18.847], [9.457, 8.636, 18.46], [3.158, 5.537, 13.548], [7.781, 1.75, 22.22], [10.441, 0.004, 21.117], [3.823, 3.497, 22.6], [4.992, 8.702, 18.157], [10.274, 1.872, 17.873], [6.303, 5.252, 20.83], [6.634, 3.505, 22.646], [1.381, 6.999, 22.646], [2.592, 5.574, 18.177], [9.074, 3.503, 22.586], [10.028, 7.218, 15.566], [3.775, 5.247, 20.644], [1.835, 4.375, 14.858], [1.057, 1.752, 20.835], [6.635, 7.003, 22.644], [9.343, 5.832, 16.933], [1.021, 9.346, 12.918], [4.428, 1.087, 12.42], [5.859, 5.798, 14.394], [6.495, 3.199, 15.246], [8.376, 2.077, 17.456], [2.892, 1.144, 13.36], [10.488, 1.195, 11.046], [4.065, 7.768, 14.66], [5.255, 6.964, 16.756], [6.169, 3.001, 12.458], [2.39, 10.399, 14.574], [9.567, 0.241, 14.621]]}, "structure_after_r2SCAN": {"cell_angstrom": [10.5, 10.5, 28.0], "elements": "O O Si O Si O Si O O O O Si O Si O O Si O O O O O O Si O O O O Si O O O Si Si Si O O Si O O Si O Si O O Si Si O O Si O Si Si O Si Si O O O O O O O O O O O Si O O Si Si O O Hf Hf O O O Hf Hf O O O O Hf Hf O Hf O Hf Hf O O O O O O O Hf Hf O O O O O O O O O Hf Hf O O O Hf Hf O O Hf O Hf O O O O Hf O Hf Hf O Hf Hf O O O O O Hf O Hf O O O Ti O O O O Ti Ti O O O O Ti", "tags": "000011001110110101010000001100001000010110110011101011110100011001001010111221221112122122212111212211112111122112121222212221112221122212121221111111111111", "positions_angstrom": [[2.664, 7.051, 7.566], [5.564, 3.476, 8.037], [6.219, 0.589, 7.067], [2.446, 10.055, 8.977], [5.249, 2.079, 11.441], [8.815, 1.419, 10.415], [6.163, 3.412, 6.536], [1.375, 8.033, 5.533], [6.664, 8.374, 14.812], [6.753, 7.101, 10.16], [10.231, 8.478, 11.972], [8.824, 4.387, 7.354], [8.483, 4.529, 12.244], [3.535, 7.227, 13.248], [7.292, 1.156, 8.179], [0.248, 5.886, 11.707], [5.41, 6.345, 6.043], [4.156, 6.88, 9.971], [6.736, 7.254, 5.734], [0.189, 10.238, 10.095], [0.376, 8.959, 7.784], [8.032, 5.595, 8.034], [9.531, 3.603, 8.595], [0.558, 3.048, 8.617], [3.46, 4.846, 8.615], [6.916, 9.828, 6.332], [2.261, 8.146, 12.789], [6.162, 1.127, 10.51], [0.179, 8.973, 6.186], [4.008, 6.889, 5.349], [3.392, 2.081, 8.637], [5.607, 4.732, 5.719], [9.832, 5.232, 12.906], [7.649, 8.38, 6.524], [3.836, 6.4, 8.492], [9.908, 4.815, 6.214], [5.872, 1.86, 6.07], [7.291, 9.483, 15.794], [5.21, 6.528, 7.642], [1.236, 7.839, 9.989], [7.084, 4.106, 11.568], [7.77, 8.082, 8.135], [5.429, 6.695, 10.978], [9.304, 6.944, 9.912], [9.162, 8.438, 5.887], [3.307, 0.58, 8.015], [7.943, 6.846, 9.095], [6.377, 9.828, 17.029], [8.7, 8.862, 16.377], [0.934, 4.253, 6.108], [9.967, 0.836, 12.92], [4.21, 3.451, 8.901], [7.425, 1.772, 9.703], [4.81, 7.47, 12.237], [1.08, 9.25, 9.187], [5.469, 7.33, 15.145], [0.987, 2.714, 5.487], [4.482, 3.188, 10.509], [1.383, 4.032, 7.638], [1.86, 5.415, 5.475], [4.829, 0.07, 7.763], [0.848, 2.675, 10.175], [7.285, 3.392, 10.113], [2.594, 0.757, 6.56], [7.766, 3.491, 6.555], [9.379, 6.428, 13.902], [0.278, 0.039, 5.679], [2.464, 6.873, 5.946], [5.932, 5.251, 11.523], [0.528, 1.597, 7.868], [0.013, 7.269, 10.917], [1.073, 1.298, 6.338], [1.153, 6.248, 15.732], [7.7, 7.747, 18.588], [8.2, 5.929, 18.639], [2.482, 8.97, 22.194], [1.011, 8.973, 20.8], [3.368, 9.367, 17.209], [8.982, 8.981, 20.593], [2.483, 1.968, 22.193], [4.478, 5.522, 17.963], [4.922, 0.246, 19.035], [4.991, 7.125, 19.061], [1.336, 0.221, 22.614], [0.315, 4.208, 13.676], [2.482, 5.466, 22.191], [10.399, 3.719, 21.078], [0.059, 9.21, 14.481], [7.736, 5.471, 22.178], [3.78, 7.218, 22.564], [5.145, 7.22, 21.088], [1.76, 10.161, 16.522], [3.779, 0.219, 22.569], [1.961, 1.284, 17.75], [1.729, 0.572, 12.069], [4.948, 1.822, 16.879], [8.982, 1.97, 20.596], [7.779, 0.246, 14.883], [1.014, 5.468, 20.795], [5.143, 0.22, 21.09], [0.736, 5.399, 17.773], [6.716, 4.896, 17.807], [0.544, 8.669, 17.057], [0.981, 3.718, 16.567], [3.728, 8.974, 20.608], [3.061, 2.981, 14.003], [10.244, 7.032, 18.975], [4.774, 3.599, 18.789], [3.922, 4.631, 16.006], [6.258, 8.971, 20.794], [5.146, 3.719, 21.087], [4.959, 4.234, 14.379], [10.363, 3.883, 18.873], [6.26, 1.968, 20.801], [0.009, 1.039, 15.972], [10.401, 7.22, 21.076], [3.822, 1.773, 18.439], [9.033, 7.223, 22.546], [6.59, 10.718, 22.612], [7.735, 8.971, 22.179], [8.986, 5.472, 20.593], [6.557, 2.972, 17.103], [1.335, 3.72, 22.614], [9.031, 0.223, 22.556], [3.732, 1.967, 20.607], [10.101, 0.251, 18.786], [9.443, 8.856, 18.409], [3.16, 5.664, 13.521], [7.737, 1.969, 22.184], [10.397, 0.223, 21.081], [3.78, 3.716, 22.563], [5.007, 8.91, 18.142], [10.289, 2.094, 17.811], [6.26, 5.471, 20.793], [6.591, 3.724, 22.609], [1.338, 7.217, 22.609], [2.565, 5.769, 18.122], [9.03, 3.722, 22.549], [9.994, 7.348, 15.524], [3.732, 5.466, 20.607], [1.859, 4.513, 14.92], [1.014, 1.971, 20.799], [6.592, 7.222, 22.607], [9.302, 6.026, 16.914], [1.005, 9.419, 12.858], [4.407, 1.128, 12.414], [5.842, 5.961, 14.39], [6.472, 3.41, 15.237], [8.391, 2.3, 17.383], [2.871, 1.273, 13.354], [10.493, 1.238, 11.044], [4.055, 7.926, 14.605], [5.235, 7.154, 16.725], [6.189, 3.012, 12.461], [2.393, 10.553, 14.578], [9.562, 0.34, 14.598]]}, "run_times": ["melt and quench of 2 cells with the learned potential PET-MAD, 64 runs (156 atoms): 2,020 to 5,730 s each on 4 vCPUs (AMD EPYC, Intel Xeon).", "r²SCAN relaxation, 128 runs (156 atoms): 102 to 724 s each on 16 vCPUs (AMD EPYC, Intel Xeon).", "HSE06 single point, 4 runs (156 atoms): 364 to 575 s each on 16 vCPUs (AMD EPYC)."]}